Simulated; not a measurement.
{"material": "amorphous Er₀.₆La₀.₄O₁.₅ on GaN", "family": "amorphous insulators on GaN and silicon carbide", "design": {"channel": "GaN", "host": "Er", "guest": "La", "share": 0.4, "nitrogen": 0}, "what": "one periodic stack of amorphous Er₀.₆La₀.₄O₁.₅ and GaN(0001), with two interfaces", "formula": "Er24Ga120La16H18N120O69", "method": "Quenched from the melt with the learned potential PET-MAD, and partly relaxed in r²SCAN (our DFT code) with the channel's inner planes held. The barriers use this stack's line-up, HSE06 edges for the channel, and dielectric-dependent PBE0 edges for the vibrating glass. The channel is two mirrored halves, whose backs are capped with hydrogen and face each other across a gap.", "check_against_measurements": {"summary": "Barriers for holes were compared with 18 photoemission values from three groups, mostly of simple oxides on GaN. A change of insulator within one group's values was 0.63 eV off, against 1.03 eV for predicting no change, but among the metal oxides alone it was hardly better than predicting no change. Barriers for electrons failed the same check (1.6 eV off, no better than no change), and oxynitrides, the interface's own dipole and the other properties are unchecked.", "properties": {"barrier for holes": {"bar": "missed, with an error in a change of 0.63 eV, where 0.5 was allowed and predicting no change gives 1.03", "least_change_taken_as_resolved": "0.65 eV"}}, "failed": {"barrier for electrons": "an error in a change of 1.63 eV, against a bar of 0.50 and 1.60 for predicting no change"}}, "known_limit": "Against 12 measured cases on GaN and SiC, ten of this method's conduction edges were within about 0.8 eV, as often high as low. MgO's was about 3 eV too low, and that of an oxide of Al and Ti 1.5 eV too high. So a change in the barrier for electrons between insulators was no better than predicting none. Where our DFT code holds a lanthanide's 4f shell in the core, it uses pslibrary's PAW files with an added f projector. That projector was set by agreement with VASP, so a repeat in VASP isn't wholly independent.", "caveats": ["The learned potential treated Er as Y. DFT has Er with its 4f shell in the core, so the edges leave out any 4f levels.", "By our own rule, a cell is partly crystallised if its cations' strongest Bragg peak is over half a perfect crystal's. Glassy ones have 0.15 to 0.4 of it, and some lie between.", "The hybrid's gaps of these glasses can miss those of real films by about 2 eV either way. Silica's is 9.9 eV against a measured 8.9 (Afanas'ev and Stesmans, 2000), and MgO's barriers on GaN are 2.3 eV for holes and 0.1 for electrons, against a measured 1.2 and 2.8 (Supardan and colleagues, 2019)."], "quench_ps": 13.8, "partly_crystallised": false, "strongest_bragg_peak_of_the_cations": 0.405, "barriers_ev": {"electrons": 2.268, "holes": 0.025}, "r2scan_gap_at_one_k_point_ev": 1.866, "largest_force_left_ev_angstrom": 0.506, "structure_from_learned_potential": {"lattice_angstrom": [[9.567, 5.524, 0.0], [-9.567, 5.524, 0.0], [0.0, 0.0, 47.656]], "sites_fractional": [["Ga", 0.0062, 0.5006, 0.5881], ["Ga", 0.166, 0.8387, 0.591], ["Ga", 0.0065, 0.012, 0.5896], ["Ga", 0.1639, 0.3343, 0.5775], ["Ga", 0.3348, 0.6719, 0.5898], ["Ga", 0.3383, 0.17, 0.5899], ["Ga", 0.4931, 0.4963, 0.5891], ["Ga", 0.6693, 0.8359, 0.5899], ["Ga", 0.5014, 0.0045, 0.5918], ["Ga", 0.6705, 0.3404, 0.5928], ["Ga", 0.838, 0.6709, 0.58], ["Ga", 0.8285, 0.1639, 0.5896], ["N", 0.1682, 0.6721, 0.5756], ["N", 0.3336, 0.0015, 0.5764], ["N", 0.1741, 0.1714, 0.5735], ["N", 0.3324, 0.5047, 0.5744], ["N", 0.5033, 0.8376, 0.5763], ["N", 0.5049, 0.3365, 0.576], ["N", 0.6653, 0.6651, 0.576], ["N", 0.8344, 0.0008, 0.5754], ["N", 0.6653, 0.1724, 0.5767], ["N", 0.8382, 0.5024, 0.5754], ["N", 0.0024, 0.8424, 0.5752], ["N", 0.994, 0.3297, 0.5736], ["Ga", 0.1675, 0.6682, 0.5348], ["Ga", 0.3342, 0.0, 0.5352], ["Ga", 0.168, 0.1644, 0.5328], ["Ga", 0.3361, 0.5037, 0.533], ["Ga", 0.5007, 0.8351, 0.5351], ["Ga", 0.5011, 0.333, 0.535], ["Ga", 0.6645, 0.667, 0.5337], ["Ga", 0.8334, 0.0002, 0.5347], ["Ga", 0.6653, 0.167, 0.5354], ["Ga", 0.8328, 0.4971, 0.5337], ["Ga", 0.0034, 0.8369, 0.5335], ["Ga", 0.9959, 0.3322, 0.5326], ["N", 0.0, 0.5, 0.5208], ["N", 0.1667, 0.8333, 0.5208], ["N", 0.0, 0.0, 0.5208], ["N", 0.1667, 0.3333, 0.5208], ["N", 0.3333, 0.6667, 0.5208], ["N", 0.3333, 0.1667, 0.5208], ["N", 0.5, 0.5, 0.5208], ["N", 0.6667, 0.8333, 0.5208], ["N", 0.5, 0.0, 0.5208], ["N", 0.6667, 0.3333, 0.5208], ["N", 0.8333, 0.6667, 0.5208], ["N", 0.8333, 0.1667, 0.5208], ["Ga", 0.0, 0.5, 0.4798], ["Ga", 0.1667, 0.8333, 0.4798], ["Ga", 0.0, 0.0, 0.4798], ["Ga", 0.1667, 0.3333, 0.4798], ["Ga", 0.3333, 0.6667, 0.4798], ["Ga", 0.3333, 0.1667, 0.4798], ["Ga", 0.5, 0.5, 0.4798], ["Ga", 0.6667, 0.8333, 0.4798], ["Ga", 0.5, 0.0, 0.4798], ["Ga", 0.6667, 0.3333, 0.4798], ["Ga", 0.8333, 0.6667, 0.4798], ["Ga", 0.8333, 0.1667, 0.4798], ["N", 0.1667, 0.6667, 0.4663], ["N", 0.3333, 1.0, 0.4663], ["N", 0.1667, 0.1667, 0.4663], ["N", 0.3333, 0.5, 0.4663], ["N", 0.5, 0.8333, 0.4663], ["N", 0.5, 0.3333, 0.4663], ["N", 0.6667, 0.6667, 0.4663], ["N", 0.8333, 1.0, 0.4663], ["N", 0.6667, 0.1667, 0.4663], ["N", 0.8333, 0.5, 0.4663], ["N", 0.0, 0.8333, 0.4663], ["N", 1.0, 0.3333, 0.4663], ["Ga", 0.1667, 0.6667, 0.4253], ["Ga", 0.3333, 1.0, 0.4253], ["Ga", 0.1667, 0.1667, 0.4253], ["Ga", 0.3333, 0.5, 0.4253], ["Ga", 0.5, 0.8333, 0.4253], ["Ga", 0.5, 0.3333, 0.4253], ["Ga", 0.6667, 0.6667, 0.4253], ["Ga", 0.8333, 1.0, 0.4253], ["Ga", 0.6667, 0.1667, 0.4253], ["Ga", 0.8333, 0.5, 0.4253], ["Ga", 0.0, 0.8333, 0.4253], ["Ga", 1.0, 0.3333, 0.4253], ["N", 0.0, 0.5, 0.4118], ["N", 0.1667, 0.8333, 0.4118], ["N", 0.0, 0.0, 0.4118], ["N", 0.1667, 0.3333, 0.4118], ["N", 0.3333, 0.6667, 0.4118], ["N", 0.3333, 0.1667, 0.4118], ["N", 0.5, 0.5, 0.4118], ["N", 0.6667, 0.8333, 0.4118], ["N", 0.5, 0.0, 0.4118], ["N", 0.6667, 0.3333, 0.4118], ["N", 0.8333, 0.6667, 0.4118], ["N", 0.8333, 0.1667, 0.4118], ["Ga", 0.0, 0.5, 0.3708], ["Ga", 0.1667, 0.8333, 0.3708], ["Ga", 0.0, 0.0, 0.3708], ["Ga", 0.1667, 0.3333, 0.3708], ["Ga", 0.3333, 0.6667, 0.3708], ["Ga", 0.3333, 0.1667, 0.3708], ["Ga", 0.5, 0.5, 0.3708], ["Ga", 0.6667, 0.8333, 0.3708], ["Ga", 0.5, 0.0, 0.3708], ["Ga", 0.6667, 0.3333, 0.3708], ["Ga", 0.8333, 0.6667, 0.3708], ["Ga", 0.8333, 0.1667, 0.3708], ["N", 0.1667, 0.6667, 0.3573], ["N", 0.3333, 1.0, 0.3573], ["N", 0.1667, 0.1667, 0.3573], ["N", 0.3333, 0.5, 0.3573], ["N", 0.5, 0.8333, 0.3573], ["N", 0.5, 0.3333, 0.3573], ["N", 0.6667, 0.6667, 0.3573], ["N", 0.8333, 1.0, 0.3573], ["N", 0.6667, 0.1667, 0.3573], ["N", 0.8333, 0.5, 0.3573], ["N", 0.0, 0.8333, 0.3573], ["N", 1.0, 0.3333, 0.3573], ["H", 0.3333, 1.0, 0.3359], ["H", 0.1667, 0.1667, 0.3359], ["H", 0.3333, 0.5, 0.3359], ["H", 0.5, 0.8333, 0.3359], ["H", 0.6667, 0.6667, 0.3359], ["H", 0.6667, 0.1667, 0.3359], ["H", 0.8333, 0.5, 0.3359], ["H", 0.0, 0.8333, 0.3359], ["H", 1.0, 0.3333, 0.3359], ["Ga", 0.9997, 0.4994, 0.0095], ["Ga", 0.1697, 0.8398, 0.9983], ["Ga", 0.9939, 0.9952, 0.9987], ["Ga", 0.1717, 0.3331, 0.9982], ["Ga", 0.3232, 0.6584, 0.9981], ["Ga", 0.3339, 0.1662, 0.0068], ["Ga", 0.5025, 0.5046, 0.9984], ["Ga", 0.6664, 0.8325, 0.0064], ["Ga", 0.5071, 0.9983, 0.0002], ["Ga", 0.6618, 0.3288, 0.9987], ["Ga", 0.8436, 0.6637, 0.997], ["Ga", 0.8377, 0.1749, 0.9989], ["N", 0.1658, 0.6714, 0.014], ["N", 0.3399, 0.0012, 0.0137], ["N", 0.1631, 0.162, 0.0131], ["N", 0.3346, 0.5001, 0.013], ["N", 0.4936, 0.8232, 0.0137], ["N", 0.4994, 0.3369, 0.0135], ["N", 0.6757, 0.6677, 0.0123], ["N", 0.8317, 0.0041, 0.0134], ["N", 0.6692, 0.1679, 0.0137], ["N", 0.8286, 0.4943, 0.014], ["N", 0.0009, 0.8331, 0.0129], ["N", 0.0075, 0.3349, 0.0144], ["Ga", 0.1693, 0.6698, 0.0554], ["Ga", 0.3341, 0.9987, 0.0551], ["Ga", 0.1647, 0.1661, 0.0548], ["Ga", 0.3335, 0.5002, 0.0538], ["Ga", 0.4978, 0.8317, 0.055], ["Ga", 0.5015, 0.3354, 0.0549], ["Ga", 0.6681, 0.6652, 0.0544], ["Ga", 0.8346, 0.002, 0.0549], ["Ga", 0.6674, 0.1672, 0.0543], ["Ga", 0.8303, 0.4995, 0.0553], ["Ga", 1.0, 0.833, 0.0538], ["Ga", 0.001, 0.3311, 0.0555], ["N", 0.0, 0.5, 0.0679], ["N", 0.1667, 0.8333, 0.0679], ["N", 0.0, 0.0, 0.0679], ["N", 0.1667, 0.3333, 0.0679], ["N", 0.3333, 0.6667, 0.0679], ["N", 0.3333, 0.1667, 0.0679], ["N", 0.5, 0.5, 0.0679], ["N", 0.6667, 0.8333, 0.0679], ["N", 0.5, 0.0, 0.0679], ["N", 0.6667, 0.3333, 0.0679], ["N", 0.8333, 0.6667, 0.0679], ["N", 0.8333, 0.1667, 0.0679], ["Ga", 0.0, 0.5, 0.109], ["Ga", 0.1667, 0.8333, 0.109], ["Ga", 0.0, 0.0, 0.109], ["Ga", 0.1667, 0.3333, 0.109], ["Ga", 0.3333, 0.6667, 0.109], ["Ga", 0.3333, 0.1667, 0.109], ["Ga", 0.5, 0.5, 0.109], ["Ga", 0.6667, 0.8333, 0.109], ["Ga", 0.5, 0.0, 0.109], ["Ga", 0.6667, 0.3333, 0.109], ["Ga", 0.8333, 0.6667, 0.109], ["Ga", 0.8333, 0.1667, 0.109], ["N", 0.1667, 0.6667, 0.1224], ["N", 0.3333, 1.0, 0.1224], ["N", 0.1667, 0.1667, 0.1224], ["N", 0.3333, 0.5, 0.1224], ["N", 0.5, 0.8333, 0.1224], ["N", 0.5, 0.3333, 0.1224], ["N", 0.6667, 0.6667, 0.1224], ["N", 0.8333, 1.0, 0.1224], ["N", 0.6667, 0.1667, 0.1224], ["N", 0.8333, 0.5, 0.1224], ["N", 0.0, 0.8333, 0.1224], ["N", 1.0, 0.3333, 0.1224], ["Ga", 0.1667, 0.6667, 0.1635], ["Ga", 0.3333, 1.0, 0.1635], ["Ga", 0.1667, 0.1667, 0.1635], ["Ga", 0.3333, 0.5, 0.1635], ["Ga", 0.5, 0.8333, 0.1635], ["Ga", 0.5, 0.3333, 0.1635], ["Ga", 0.6667, 0.6667, 0.1635], ["Ga", 0.8333, 1.0, 0.1635], ["Ga", 0.6667, 0.1667, 0.1635], ["Ga", 0.8333, 0.5, 0.1635], ["Ga", 0.0, 0.8333, 0.1635], ["Ga", 1.0, 0.3333, 0.1635], ["N", 0.0, 0.5, 0.1769], ["N", 0.1667, 0.8333, 0.1769], ["N", 0.0, 0.0, 0.1769], ["N", 0.1667, 0.3333, 0.1769], ["N", 0.3333, 0.6667, 0.1769], ["N", 0.3333, 0.1667, 0.1769], ["N", 0.5, 0.5, 0.1769], ["N", 0.6667, 0.8333, 0.1769], ["N", 0.5, 0.0, 0.1769], ["N", 0.6667, 0.3333, 0.1769], ["N", 0.8333, 0.6667, 0.1769], ["N", 0.8333, 0.1667, 0.1769], ["Ga", 0.0, 0.5, 0.218], ["Ga", 0.1667, 0.8333, 0.218], ["Ga", 0.0, 0.0, 0.218], ["Ga", 0.1667, 0.3333, 0.218], ["Ga", 0.3333, 0.6667, 0.218], ["Ga", 0.3333, 0.1667, 0.218], ["Ga", 0.5, 0.5, 0.218], ["Ga", 0.6667, 0.8333, 0.218], ["Ga", 0.5, 0.0, 0.218], ["Ga", 0.6667, 0.3333, 0.218], ["Ga", 0.8333, 0.6667, 0.218], ["Ga", 0.8333, 0.1667, 0.218], ["N", 0.1667, 0.6667, 0.2314], ["N", 0.3333, 1.0, 0.2314], ["N", 0.1667, 0.1667, 0.2314], ["N", 0.3333, 0.5, 0.2314], ["N", 0.5, 0.8333, 0.2314], ["N", 0.5, 0.3333, 0.2314], ["N", 0.6667, 0.6667, 0.2314], ["N", 0.8333, 1.0, 0.2314], ["N", 0.6667, 0.1667, 0.2314], ["N", 0.8333, 0.5, 0.2314], ["N", 0.0, 0.8333, 0.2314], ["N", 1.0, 0.3333, 0.2314], ["H", 0.3333, 1.0, 0.2528], ["H", 0.1667, 0.1667, 0.2528], ["H", 0.3333, 0.5, 0.2528], ["H", 0.5, 0.8333, 0.2528], ["H", 0.6667, 0.6667, 0.2528], ["H", 0.6667, 0.1667, 0.2528], ["H", 0.8333, 0.5, 0.2528], ["H", 0.0, 0.8333, 0.2528], ["H", 1.0, 0.3333, 0.2528], ["O", 0.5168, 0.5322, 0.9608], ["O", 0.6509, 0.2463, 0.8474], ["Er", 0.8649, 0.0136, 0.6533], ["O", 0.1057, 0.0536, 0.9121], ["La", 0.004, 0.7753, 0.7027], ["O", 0.4241, 0.3858, 0.907], ["O", 0.1091, 0.3947, 0.9092], ["O", 0.827, 0.7158, 0.7334], ["O", 0.8416, 0.8111, 0.6745], ["O", 0.1922, 0.8692, 0.961], ["O", 0.414, 0.8153, 0.8049], ["Er", 0.7318, 0.1105, 0.7242], ["O", 0.4855, 0.1727, 0.7059], ["O", 0.9597, 0.2555, 0.844], ["La", 0.6772, 0.8478, 0.896], ["La", 0.3272, 0.1348, 0.8964], ["O", 0.4701, 0.4922, 0.627], ["La", 0.5017, 0.3611, 0.8342], ["O", 0.0166, 0.2202, 0.6721], ["Er", 0.966, 0.9327, 0.7639], ["O", 0.7767, 0.9467, 0.7443], ["O", 0.3145, 0.9669, 0.8584], ["Er", 0.9972, 0.446, 0.7281], ["O", 0.545, 0.4071, 0.7477], ["O", 0.9101, 0.7323, 0.7868], ["O", 0.3339, 0.6731, 0.6281], ["Er", 0.4168, 0.4686, 0.7189], ["O", 0.6999, 0.0806, 0.8003], ["O", 0.477, 0.6791, 0.6886], ["Er", 0.3588, 0.8448, 0.9349], ["O", 0.32, 0.8349, 0.6781], ["Er", 0.8465, 0.0347, 0.8278], ["La", 0.1924, 0.3723, 0.8607], ["Er", 0.1756, 0.0128, 0.8266], ["O", 0.9492, 0.9256, 0.8446], ["O", 0.8821, 0.6382, 0.9604], ["La", 0.3477, 0.7407, 0.7207], ["Er", 0.6601, 0.372, 0.7141], ["O", 0.4619, 0.7295, 0.9164], ["La", 0.1524, 0.3388, 0.7806], ["O", 0.2162, 0.4844, 0.7241], ["Er", 0.0042, 0.1661, 0.9328], ["O", 0.3372, 0.1843, 0.6281], ["O", 0.3399, 0.4484, 0.8169], ["Er", 0.1049, 0.2005, 0.7126], ["O", 0.9597, 0.98, 0.9614], ["O", 0.2991, 0.2978, 0.6857], ["O", 0.8015, 0.2979, 0.6967], ["Er", 0.1697, 0.7177, 0.8651], ["O", 0.0297, 0.4777, 0.6252], ["O", 0.5368, 0.9775, 0.9637], ["O", 0.0805, 0.9951, 0.7225], ["La", 0.7922, 0.3282, 0.7961], ["Er", 0.5063, 0.0204, 0.8321], ["Er", 0.3442, 0.5024, 0.9325], ["O", 0.9847, 0.5652, 0.681], ["O", 0.691, 0.9691, 0.6858], ["Er", 0.0072, 0.8454, 0.9332], ["O", 0.1812, 0.325, 0.9605], ["O", 0.6368, 0.3175, 0.9612], ["O", 0.6041, 0.5975, 0.8538], ["La", 0.6644, 0.5007, 0.9278], ["O", 0.6769, 0.7686, 0.8014], ["O", 0.627, 0.9098, 0.8518], ["Er", 0.6839, 0.6096, 0.7709], ["O", 0.0963, 0.7815, 0.8289], ["La", 0.1241, 0.7249, 0.7846], ["O", 0.5112, 0.9566, 0.7418], ["Er", 0.6921, 0.7854, 0.7101], ["O", 0.0276, 0.4695, 0.7786], ["O", 0.1354, 0.8284, 0.6287], ["O", 0.6956, 0.4751, 0.8052], ["La", 0.0221, 0.5169, 0.9355], ["Er", 0.8614, 0.3381, 0.6535], ["La", 0.229, 0.3104, 0.6441], ["O", 0.2621, 0.2735, 0.7486], ["O", 0.134, 0.7286, 0.9114], ["Er", 0.509, 0.8299, 0.6543], ["O", 0.8165, 0.1564, 0.6276], ["Er", 0.4819, 0.6815, 0.832], ["O", 0.4946, 0.0021, 0.6305], ["La", 0.8438, 0.6879, 0.837], ["O", 0.9467, 0.5391, 0.8601], ["O", 0.7995, 0.0931, 0.9084], ["La", 0.3783, 0.1428, 0.7565], ["La", 0.6806, 0.5955, 0.6487], ["O", 0.1784, 0.9629, 0.7787], ["O", 0.4242, 0.1505, 0.8058], ["O", 0.8702, 0.2244, 0.962], ["Er", 0.1549, 0.6721, 0.6494], ["O", 0.8045, 0.3829, 0.9144], ["O", 0.2697, 0.209, 0.8536], ["La", 0.3866, 0.0748, 0.6631], ["O", 0.265, 0.6301, 0.9609], ["O", 0.9655, 0.2377, 0.7388], ["Er", 0.8402, 0.3239, 0.8718], ["O", 0.5284, 0.6698, 0.7461], ["O", 0.0411, 0.0728, 0.6255], ["Er", 0.5932, 0.8774, 0.775], ["O", 0.118, 0.6909, 0.7346], ["O", 0.6183, 0.5244, 0.6919], ["O", 0.2866, 0.6109, 0.858], ["O", 0.4681, 0.0513, 0.914], ["O", 0.7554, 0.3159, 0.7498], ["O", 0.7061, 0.386, 0.6308], ["Er", 0.6729, 0.1633, 0.9359], ["O", 0.7992, 0.735, 0.9116], ["O", 0.6791, 0.8249, 0.6284], ["O", 0.0207, 0.1034, 0.7958]]}, "structure_after_r2scan": {"lattice_angstrom": [[9.567, 5.524, 0.0], [-9.567, 5.524, 0.0], [0.0, 0.0, 47.656]], "sites_fractional": [["Ga", 0.0064, 0.4997, 0.5887], ["Ga", 0.1669, 0.838, 0.5911], ["Ga", 0.0051, 0.0111, 0.5902], ["Ga", 0.1638, 0.334, 0.5783], ["Ga", 0.3352, 0.6713, 0.5901], ["Ga", 0.3379, 0.1704, 0.5899], ["Ga", 0.4927, 0.4954, 0.5892], ["Ga", 0.6685, 0.8361, 0.5902], ["Ga", 0.501, 0.004, 0.5919], ["Ga", 0.6721, 0.3409, 0.5933], ["Ga", 0.8374, 0.6698, 0.581], ["Ga", 0.8281, 0.1638, 0.5903], ["N", 0.1683, 0.6712, 0.5757], ["N", 0.3335, 0.0017, 0.5764], ["N", 0.1729, 0.1706, 0.5737], ["N", 0.3321, 0.5041, 0.5743], ["N", 0.5028, 0.8372, 0.5762], ["N", 0.5059, 0.3364, 0.5761], ["N", 0.6652, 0.6652, 0.576], ["N", 0.8339, 0.001, 0.5755], ["N", 0.6654, 0.1723, 0.5768], ["N", 0.8393, 0.5025, 0.5755], ["N", 0.0021, 0.8413, 0.5757], ["N", 0.9941, 0.3291, 0.5738], ["Ga", 0.1675, 0.6681, 0.5351], ["Ga", 0.3342, 0.0, 0.5355], ["Ga", 0.1679, 0.1645, 0.5332], ["Ga", 0.3358, 0.5036, 0.5333], ["Ga", 0.5006, 0.8351, 0.5354], ["Ga", 0.5014, 0.333, 0.5353], ["Ga", 0.6647, 0.6671, 0.5341], ["Ga", 0.8332, 0.0004, 0.535], ["Ga", 0.6653, 0.1671, 0.5358], ["Ga", 0.8331, 0.4973, 0.5341], ["Ga", 0.0031, 0.8367, 0.5341], ["Ga", 0.996, 0.3321, 0.5331], ["N", 0.0, 0.5, 0.5208], ["N", 0.1667, 0.8333, 0.5208], ["N", 0.0, 0.0, 0.5208], ["N", 0.1667, 0.3333, 0.5208], ["N", 0.3333, 0.6667, 0.5208], ["N", 0.3333, 0.1667, 0.5208], ["N", 0.5, 0.5, 0.5208], ["N", 0.6667, 0.8333, 0.5208], ["N", 0.5, 0.0, 0.5208], ["N", 0.6667, 0.3333, 0.5208], ["N", 0.8333, 0.6667, 0.5208], ["N", 0.8333, 0.1667, 0.5208], ["Ga", 0.0, 0.5, 0.4798], ["Ga", 0.1667, 0.8333, 0.4798], ["Ga", 0.0, 0.0, 0.4798], ["Ga", 0.1667, 0.3333, 0.4798], ["Ga", 0.3333, 0.6667, 0.4798], ["Ga", 0.3333, 0.1667, 0.4798], ["Ga", 0.5, 0.5, 0.4798], ["Ga", 0.6667, 0.8333, 0.4798], ["Ga", 0.5, 0.0, 0.4798], ["Ga", 0.6667, 0.3333, 0.4798], ["Ga", 0.8333, 0.6667, 0.4798], ["Ga", 0.8333, 0.1667, 0.4798], ["N", 0.1667, 0.6667, 0.4663], ["N", 0.3333, 1.0, 0.4663], ["N", 0.1667, 0.1667, 0.4663], ["N", 0.3333, 0.5, 0.4663], ["N", 0.5, 0.8333, 0.4663], ["N", 0.5, 0.3333, 0.4663], ["N", 0.6667, 0.6667, 0.4663], ["N", 0.8333, 1.0, 0.4663], ["N", 0.6667, 0.1667, 0.4663], ["N", 0.8333, 0.5, 0.4663], ["N", 0.0, 0.8333, 0.4663], ["N", 1.0, 0.3333, 0.4663], ["Ga", 0.1667, 0.6667, 0.4253], ["Ga", 0.3333, 1.0, 0.4253], ["Ga", 0.1667, 0.1667, 0.4253], ["Ga", 0.3333, 0.5, 0.4253], ["Ga", 0.5, 0.8333, 0.4253], ["Ga", 0.5, 0.3333, 0.4253], ["Ga", 0.6667, 0.6667, 0.4253], ["Ga", 0.8333, 1.0, 0.4253], ["Ga", 0.6667, 0.1667, 0.4253], ["Ga", 0.8333, 0.5, 0.4253], ["Ga", 0.0, 0.8333, 0.4253], ["Ga", 1.0, 0.3333, 0.4253], ["N", 0.0, 0.5, 0.4118], ["N", 0.1667, 0.8333, 0.4118], ["N", 0.0, 0.0, 0.4118], ["N", 0.1667, 0.3333, 0.4118], ["N", 0.3333, 0.6667, 0.4118], ["N", 0.3333, 0.1667, 0.4118], ["N", 0.5, 0.5, 0.4118], ["N", 0.6667, 0.8333, 0.4118], ["N", 0.5, 0.0, 0.4118], ["N", 0.6667, 0.3333, 0.4118], ["N", 0.8333, 0.6667, 0.4118], ["N", 0.8333, 0.1667, 0.4118], ["Ga", 0.0, 0.5, 0.3708], ["Ga", 0.1667, 0.8333, 0.3708], ["Ga", 0.0, 0.0, 0.3708], ["Ga", 0.1667, 0.3333, 0.3708], ["Ga", 0.3333, 0.6667, 0.3708], ["Ga", 0.3333, 0.1667, 0.3708], ["Ga", 0.5, 0.5, 0.3708], ["Ga", 0.6667, 0.8333, 0.3708], ["Ga", 0.5, 0.0, 0.3708], ["Ga", 0.6667, 0.3333, 0.3708], ["Ga", 0.8333, 0.6667, 0.3708], ["Ga", 0.8333, 0.1667, 0.3708], ["N", 0.1667, 0.6667, 0.3573], ["N", 0.3333, 1.0, 0.3573], ["N", 0.1667, 0.1667, 0.3573], ["N", 0.3333, 0.5, 0.3573], ["N", 0.5, 0.8333, 0.3573], ["N", 0.5, 0.3333, 0.3573], ["N", 0.6667, 0.6667, 0.3573], ["N", 0.8333, 1.0, 0.3573], ["N", 0.6667, 0.1667, 0.3573], ["N", 0.8333, 0.5, 0.3573], ["N", 0.0, 0.8333, 0.3573], ["N", 1.0, 0.3333, 0.3573], ["H", 0.3333, 1.0, 0.3359], ["H", 0.1667, 0.1667, 0.3359], ["H", 0.3333, 0.5, 0.3359], ["H", 0.5, 0.8333, 0.3359], ["H", 0.6667, 0.6667, 0.3359], ["H", 0.6667, 0.1667, 0.3359], ["H", 0.8333, 0.5, 0.3359], ["H", 0.0, 0.8333, 0.3359], ["H", 1.0, 0.3333, 0.3359], ["Ga", 0.9995, 0.4995, 0.0065], ["Ga", 0.1667, 0.8377, 0.9977], ["Ga", 0.9922, 0.9935, 0.9981], ["Ga", 0.1687, 0.3308, 0.9976], ["Ga", 0.3209, 0.6567, 0.9972], ["Ga", 0.3326, 0.1653, 0.0056], ["Ga", 0.4988, 0.5029, 0.9983], ["Ga", 0.6646, 0.8316, 0.0053], ["Ga", 0.5038, 0.996, 0.9997], ["Ga", 0.6597, 0.3265, 0.9984], ["Ga", 0.8405, 0.6628, 0.9966], ["Ga", 0.8344, 0.1714, 0.9982], ["N", 0.1643, 0.6704, 0.0137], ["N", 0.3375, 0.0001, 0.0134], ["N", 0.1617, 0.1603, 0.013], ["N", 0.3312, 0.4981, 0.0129], ["N", 0.4921, 0.8218, 0.0135], ["N", 0.4977, 0.3358, 0.0135], ["N", 0.6728, 0.6665, 0.0122], ["N", 0.8303, 0.0021, 0.0133], ["N", 0.6667, 0.1651, 0.0136], ["N", 0.8282, 0.4933, 0.0134], ["N", 0.9987, 0.8316, 0.0128], ["N", 0.0043, 0.3339, 0.0135], ["Ga", 0.1683, 0.6691, 0.0546], ["Ga", 0.3339, 0.9987, 0.0546], ["Ga", 0.1646, 0.1659, 0.0543], ["Ga", 0.3329, 0.5, 0.0535], ["Ga", 0.4975, 0.8313, 0.0545], ["Ga", 0.501, 0.335, 0.0546], ["Ga", 0.6681, 0.6654, 0.054], ["Ga", 0.8341, 0.0017, 0.0545], ["Ga", 0.6671, 0.1668, 0.0539], ["Ga", 0.831, 0.4993, 0.0545], ["Ga", 0.9998, 0.8329, 0.0534], ["Ga", 0.0008, 0.332, 0.0546], ["N", 0.0, 0.5, 0.0679], ["N", 0.1667, 0.8333, 0.0679], ["N", 0.0, 0.0, 0.0679], ["N", 0.1667, 0.3333, 0.0679], ["N", 0.3333, 0.6667, 0.0679], ["N", 0.3333, 0.1667, 0.0679], ["N", 0.5, 0.5, 0.0679], ["N", 0.6667, 0.8333, 0.0679], ["N", 0.5, 0.0, 0.0679], ["N", 0.6667, 0.3333, 0.0679], ["N", 0.8333, 0.6667, 0.0679], ["N", 0.8333, 0.1667, 0.0679], ["Ga", 0.0, 0.5, 0.109], ["Ga", 0.1667, 0.8333, 0.109], ["Ga", 0.0, 0.0, 0.109], ["Ga", 0.1667, 0.3333, 0.109], ["Ga", 0.3333, 0.6667, 0.109], ["Ga", 0.3333, 0.1667, 0.109], ["Ga", 0.5, 0.5, 0.109], ["Ga", 0.6667, 0.8333, 0.109], ["Ga", 0.5, 0.0, 0.109], ["Ga", 0.6667, 0.3333, 0.109], ["Ga", 0.8333, 0.6667, 0.109], ["Ga", 0.8333, 0.1667, 0.109], ["N", 0.1667, 0.6667, 0.1224], ["N", 0.3333, 1.0, 0.1224], ["N", 0.1667, 0.1667, 0.1224], ["N", 0.3333, 0.5, 0.1224], ["N", 0.5, 0.8333, 0.1224], ["N", 0.5, 0.3333, 0.1224], ["N", 0.6667, 0.6667, 0.1224], ["N", 0.8333, 1.0, 0.1224], ["N", 0.6667, 0.1667, 0.1224], ["N", 0.8333, 0.5, 0.1224], ["N", 0.0, 0.8333, 0.1224], ["N", 1.0, 0.3333, 0.1224], ["Ga", 0.1667, 0.6667, 0.1635], ["Ga", 0.3333, 1.0, 0.1635], ["Ga", 0.1667, 0.1667, 0.1635], ["Ga", 0.3333, 0.5, 0.1635], ["Ga", 0.5, 0.8333, 0.1635], ["Ga", 0.5, 0.3333, 0.1635], ["Ga", 0.6667, 0.6667, 0.1635], ["Ga", 0.8333, 1.0, 0.1635], ["Ga", 0.6667, 0.1667, 0.1635], ["Ga", 0.8333, 0.5, 0.1635], ["Ga", 0.0, 0.8333, 0.1635], ["Ga", 1.0, 0.3333, 0.1635], ["N", 0.0, 0.5, 0.1769], ["N", 0.1667, 0.8333, 0.1769], ["N", 0.0, 0.0, 0.1769], ["N", 0.1667, 0.3333, 0.1769], ["N", 0.3333, 0.6667, 0.1769], ["N", 0.3333, 0.1667, 0.1769], ["N", 0.5, 0.5, 0.1769], ["N", 0.6667, 0.8333, 0.1769], ["N", 0.5, 0.0, 0.1769], ["N", 0.6667, 0.3333, 0.1769], ["N", 0.8333, 0.6667, 0.1769], ["N", 0.8333, 0.1667, 0.1769], ["Ga", 0.0, 0.5, 0.218], ["Ga", 0.1667, 0.8333, 0.218], ["Ga", 0.0, 0.0, 0.218], ["Ga", 0.1667, 0.3333, 0.218], ["Ga", 0.3333, 0.6667, 0.218], ["Ga", 0.3333, 0.1667, 0.218], ["Ga", 0.5, 0.5, 0.218], ["Ga", 0.6667, 0.8333, 0.218], ["Ga", 0.5, 0.0, 0.218], ["Ga", 0.6667, 0.3333, 0.218], ["Ga", 0.8333, 0.6667, 0.218], ["Ga", 0.8333, 0.1667, 0.218], ["N", 0.1667, 0.6667, 0.2314], ["N", 0.3333, 1.0, 0.2314], ["N", 0.1667, 0.1667, 0.2314], ["N", 0.3333, 0.5, 0.2314], ["N", 0.5, 0.8333, 0.2314], ["N", 0.5, 0.3333, 0.2314], ["N", 0.6667, 0.6667, 0.2314], ["N", 0.8333, 1.0, 0.2314], ["N", 0.6667, 0.1667, 0.2314], ["N", 0.8333, 0.5, 0.2314], ["N", 0.0, 0.8333, 0.2314], ["N", 1.0, 0.3333, 0.2314], ["H", 0.3333, 1.0, 0.2528], ["H", 0.1667, 0.1667, 0.2528], ["H", 0.3333, 0.5, 0.2528], ["H", 0.5, 0.8333, 0.2528], ["H", 0.6667, 0.6667, 0.2528], ["H", 0.6667, 0.1667, 0.2528], ["H", 0.8333, 0.5, 0.2528], ["H", 0.0, 0.8333, 0.2528], ["H", 1.0, 0.3333, 0.2528], ["O", 0.5073, 0.5291, 0.9609], ["O", 0.6383, 0.2359, 0.8467], ["Er", 0.858, 0.0139, 0.6538], ["O", 0.098, 0.0485, 0.9122], ["La", 0.993, 0.7721, 0.7025], ["O", 0.4193, 0.3778, 0.9085], ["O", 0.1132, 0.3788, 0.9093], ["O", 0.8188, 0.721, 0.7329], ["O", 0.8331, 0.8121, 0.6745], ["O", 0.1857, 0.868, 0.9605], ["O", 0.4007, 0.8125, 0.8024], ["Er", 0.7284, 0.1085, 0.724], ["O", 0.4567, 0.1609, 0.7044], ["O", 0.9376, 0.2427, 0.8426], ["La", 0.661, 0.8401, 0.894], ["La", 0.3175, 0.13, 0.8949], ["O", 0.4627, 0.489, 0.6265], ["La", 0.4741, 0.3555, 0.8307], ["O", 0.0071, 0.2189, 0.6725], ["Er", 0.9577, 0.9323, 0.7629], ["O", 0.7718, 0.947, 0.7443], ["O", 0.2967, 0.9635, 0.8534], ["Er", 0.9972, 0.4506, 0.7262], ["O", 0.5353, 0.407, 0.7465], ["O", 0.8947, 0.7375, 0.7854], ["O", 0.3354, 0.673, 0.6282], ["Er", 0.4096, 0.4682, 0.7192], ["O", 0.6823, 0.0671, 0.7991], ["O", 0.4789, 0.6775, 0.6872], ["Er", 0.3471, 0.8378, 0.9346], ["O", 0.3192, 0.8288, 0.6769], ["Er", 0.8267, 0.0322, 0.8261], ["La", 0.1692, 0.3748, 0.8595], ["Er", 0.1352, 0.994, 0.8282], ["O", 0.9225, 0.9219, 0.8444], ["O", 0.8712, 0.6397, 0.9597], ["La", 0.3407, 0.7383, 0.7203], ["Er", 0.6354, 0.3507, 0.7133], ["O", 0.4465, 0.72, 0.9155], ["La", 0.1237, 0.329, 0.7802], ["O", 0.2079, 0.4854, 0.7228], ["Er", 0.9978, 0.1609, 0.9325], ["O", 0.3311, 0.1834, 0.6277], ["O", 0.32, 0.4473, 0.8151], ["Er", 0.0989, 0.2002, 0.7126], ["O", 0.9538, 0.9756, 0.961], ["O", 0.2889, 0.3027, 0.6863], ["O", 0.7933, 0.3012, 0.6969], ["Er", 0.1628, 0.7211, 0.8642], ["O", 0.0325, 0.4754, 0.6255], ["O", 0.5247, 0.9695, 0.9632], ["O", 0.075, 0.9958, 0.7222], ["La", 0.7453, 0.3079, 0.7938], ["Er", 0.4916, 0.0146, 0.8291], ["Er", 0.3336, 0.4937, 0.9327], ["O", 0.9957, 0.5614, 0.6809], ["O", 0.688, 0.9692, 0.6853], ["Er", 0.9984, 0.842, 0.9326], ["O", 0.176, 0.3138, 0.9603], ["O", 0.6254, 0.3056, 0.9614], ["O", 0.5753, 0.592, 0.8526], ["La", 0.6527, 0.4941, 0.928], ["O", 0.6565, 0.7564, 0.8004], ["O", 0.6093, 0.9047, 0.8498], ["Er", 0.6726, 0.6106, 0.7687], ["O", 0.0532, 0.7561, 0.8313], ["La", 0.0999, 0.7159, 0.785], ["O", 0.5108, 0.9459, 0.7391], ["Er", 0.6859, 0.7897, 0.7102], ["O", 0.9984, 0.4625, 0.7754], ["O", 0.1435, 0.8279, 0.6289], ["O", 0.6778, 0.4802, 0.804], ["La", 0.0073, 0.5115, 0.9224], ["Er", 0.863, 0.3408, 0.6545], ["La", 0.2209, 0.3104, 0.6448], ["O", 0.2493, 0.2767, 0.7482], ["O", 0.1372, 0.7491, 0.9092], ["Er", 0.5076, 0.8302, 0.6549], ["O", 0.816, 0.1599, 0.6281], ["Er", 0.4601, 0.6772, 0.8298], ["O", 0.4917, 0.9991, 0.6302], ["La", 0.8059, 0.6883, 0.8344], ["O", 0.9764, 0.5075, 0.8731], ["O", 0.7917, 0.0966, 0.9063], ["La", 0.3669, 0.1405, 0.7558], ["La", 0.6667, 0.5932, 0.6507], ["O", 0.1671, 0.9642, 0.7823], ["O", 0.4633, 0.1681, 0.8], ["O", 0.856, 0.205, 0.9609], ["Er", 0.1574, 0.668, 0.6494], ["O", 0.7707, 0.3593, 0.9125], ["O", 0.2485, 0.2003, 0.8511], ["La", 0.3667, 0.0583, 0.6619], ["O", 0.2626, 0.6265, 0.9605], ["O", 0.9579, 0.24, 0.7371], ["Er", 0.8112, 0.2849, 0.8725], ["O", 0.5234, 0.6697, 0.7447], ["O", 0.0326, 0.0681, 0.6261], ["Er", 0.5837, 0.8731, 0.7739], ["O", 0.109, 0.6927, 0.7349], ["O", 0.6099, 0.5158, 0.6928], ["O", 0.2752, 0.6159, 0.8558], ["O", 0.4564, 0.0425, 0.9135], ["O", 0.6978, 0.2675, 0.7486], ["O", 0.7151, 0.3931, 0.6306], ["Er", 0.66, 0.1541, 0.9357], ["O", 0.7918, 0.732, 0.9103], ["O", 0.676, 0.8294, 0.6285], ["O", 0.9987, 0.0938, 0.7949]]}, "definitions": "The barrier for holes is the channel's valence edge less the insulator's, and that for electrons is the insulator's conduction edge less the channel's. By our own rule, the glass's valence edge passes over one filled level for every 20 anions, which in oxides usually puts it 0.2 to 0.7 eV under the highest, and with nitrogen can put it further. Its conduction edge passes over up to as many empty levels that are spread over fewer than ten atoms.", "run_times": ["r²SCAN and HSE06 on the channel's crystal in our DFT code (4 atoms): 11 s on 16 vCPUs (Intel Xeon).", "melt, quench and vibrations of the glass with PET-MAD, 6 runs (95 atoms): 1,516 to 1,742 s each on 4 vCPUs (AMD EPYC).", "r²SCAN relaxation of the glass in our DFT code, 6 runs (95 atoms): 236 to 958 s each on 16 vCPUs (Intel Xeon).", "levels of the glass in our DFT code, once with HSE06 and twice with dielectric-dependent PBE0, 6 runs (95 atoms): 348 to 632 s each on 16 vCPUs (Intel Xeon).", "melt and quench of the insulator on the channel with PET-MAD, 10 runs (277 atoms): 1,313 to 5,399 s each on 16 vCPUs (AMD EPYC).", "r²SCAN relaxation of the stack in our DFT code, 10 runs (367 atoms): 609 to 1,323 s each on 16 vCPUs (Intel Xeon)."]}